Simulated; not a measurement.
{"formula": "ScAl3", "space_group": "R-3m", "property": "pair of antisites", "of": {"defect": "Al and Sc on each other's sites", "charge": 0}, "method": {"name": "r²SCAN supercell, relaxed in a fixed cell", "program": "dft", "known_error": "It wasn't checked against measurement; in our tests larger cells changed it by up to 0.52 eV, and may change it by more where the two atoms aren't neighbours or leave their sites."}, "notes": ["Two nearby atoms of unlike elements, from among Al and Sc, were exchanged in a supercell of 48 atoms that repeats every 9.7 Å, and all atoms were relaxed in the fixed cell.", "An element's sites are numbered in the order in which the structure lists them."], "structure": {"cell": {"a": 5.84, "c": 20.875}, "sites": [["Sc", "3a", 0, 0, 0], ["Sc", "6c", 0, 0, 0.222], ["Al", "9e", 0.5, 0, 0], ["Al", "18h", 0.1576, 0.8424, 0.5555]], "relaxed_in": "r²SCAN", "starting_structure": "a calculated one from the Alexandria database"}, "values": {"energy_to_exchange_two_nearby_atoms_eV": 2.51}, "ground_state": {"method": "r²SCAN", "program": "dft", "energy_above_hull_meV_per_atom": 26, "magnetic_order": "none"}, "notes_on_the_results": {"notes": ["The cheapest pair is Al1–Sc1 (2.92 Å), whose exchange takes 2.51 eV.", "The mean distance to the atoms that were nearest to each site goes from 2.89 to 2.93 Å with Sc on Al1's site (3 Sc and 9 Al, which end at 2.81 to 3.14 Å) and from 2.92 to 2.88 Å with Al on Sc1's site (1 Sc and 11 Al, which end at 2.78 to 2.96 Å).", "The final run's finer k-points raised the swap's energy by 0.19 eV, which is included. A learned potential (PET-OMat) gave DFT its first guesses, and found no other low minimum by pushing the atoms around this pair, leaving aside any in which it goes back. Also relaxed: Al1–Sc2 (2.87 Å), 0.06 eV higher; Al2–Sc2 (2.92 Å), 0.16 eV higher; Al2–Sc1 (2.92 Å), 0.19 eV higher. Part of that comparison is only on the relaxation's coarser k-points.", "The remaining notes are on the crystal's structure and ground state.", "The crystal lies 26 meV per atom above another structure of this formula, one from the Materials Project in space group Pm-3m."]}, "run_times": {"this_property": ["The learned potential PET-OMat, relaxations of a supercell with an antisite pair (48 atoms, 4 defect positions): 24 s on 16 vCPUs (AMD EPYC).", "r²SCAN relaxation in a fixed cell, 5 runs (48 atoms, 3×3×3 k-mesh): from 23 s (4 steps) to 32 s (5 steps) on 16 vCPUs (AMD EPYC), summing to 2.2 min.", "r²SCAN single point, 11 runs: from 7 s (12 atoms, 700 k-points) to 65 s (48 atoms, 175 k-points) on 16 vCPUs (AMD EPYC), summing to 7.0 min.", "r²SCAN single point (12 atoms, 108 k-points): 7 s on 4 vCPUs (AMD EPYC).", "Together these used 2.6 vCPU-hours.", "Its runs, timed or not, include those on the perfect crystal."]}}